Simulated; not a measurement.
{"material": "amorphous Hf₇₉Al₁₅La₆ oxide", "family": "amorphous high-κ oxides", "design": {"base": "Hf", "second": "Al", "second_percent": 15, "third": "La", "third_percent": 6, "fourth": null, "fourth_percent": 0, "nitrogen": 0}, "nominal_atomic_percent": {"Al": 5.18, "Hf": 27.29, "La": 2.07, "O": 65.46}, "method": "One cell of this glass, which learned potentials quenched from the melt and DFT then relaxed. One cell's values scatter about the glass's. Springs kept the hot anions from pairing. So fast a quench leaves more disorder than a real glass has, and the composition may really crystallise or unmix. VASP then calculated the cells in r²SCAN+rVV10 at one k-point, without spin. A cell counts as relaxed if no force is over 0.15 eV/Å. A learned potential proposes how the ions follow a strain or a field, and directions in which it slides are pinned. That can leave one cell's modulus a fifth too high. The moduli are Voigt's averages, an upper bound. Neighbours are counted within 1.32 times the cation's usual distance to its three nearest anions, and their means are over the cations. The mean bond length averages each kind of bond's median. The formation energy is from the elements' crystals and molecules, whose runs had their own cutoff and k-meshes, with no correction. The electrons' responses are plain r²SCAN's. The spectrum is of independent electrons on a finer mesh, with the empty bands raised by HSE06's shift. Tauc's line is fitted where α is 30,000 to 200,000 per cm, and no gap is given where it ends well below the cells' lowest transitions. The index is at 633 nm, from ε∞ in a finite field, with that spectrum's dispersion.", "check_against_measurements": {"summary": "Against measurements on dense films and bulk glasses of oxides and oxynitrides, this method's mean error, and its root-mean-square error in a change, were: density 1% low and 5% (45 cases); Young's modulus 18% low and 21% (29 cases); index 1% high and 3% (34 cases); dielectric constant κ 3% low and 37% (76 cases); Tauc gap 13% low and 23% (31 cases, and 1 with no value). Over amorphous materials of all sorts, they were 1% high and 2% for 50 bond lengths, and 1% high and 13% for 53 coordination numbers. No formation energy or thermal conductivity was compared.", "properties": {"density": {"bar": "met", "least_change_taken_as_resolved": "12%"}, "Young's modulus": {"bar": "missed, with an error in a change of 21% (23% among films), against a bar of 11% and 64% for predicting no change", "least_change_taken_as_resolved": "26%"}, "refractive index": {"bar": "missed, with an error in a change of 4.1% among films, against a bar of 3.5% and 19% for predicting no change", "least_change_taken_as_resolved": "7%"}, "dielectric constant κ": {"bar": "missed, with an error in a change of 37% (45% among films), against a bar of 15% and 90% for predicting no change", "least_change_taken_as_resolved": "57%"}, "Tauc gap": {"bar": "missed, with an error in a change of 23%, against a bar of 9% and 39% for predicting no change", "least_change_taken_as_resolved": "26%"}, "mean bond length": {"bar": "missed, with an error in a change of 2.7% among films, against a bar of 2% and 22% for predicting no change", "least_change_taken_as_resolved": "4%"}, "mean coordination number": {"bar": "missed, with an error in a change of 13% (15% among films), against a bar of 10% and 69% for predicting no change", "least_change_taken_as_resolved": "17%"}}}, "atoms_in_the_cell": {"Al": 4, "Hf": 28, "La": 2, "O": 65}, "density_g_per_cm3": 8.801, "youngs_modulus_gpa": 145.482, "mean_coordination": 6.265, "mean_bond_length_angstrom": 2.121, "formation_energy_ev_per_atom": -3.706, "static_dielectric_constant": 18.405, "refractive_index": 2.057, "tauc_gap_ev": 5.615, "bulk_modulus_gpa": 128.077, "shear_modulus_gpa": 55.498, "electronic_dielectric_constant": 4.117, "hse06_gap_between_levels_at_gamma_ev": 5.419, "failures": [], "structure_from_the_learned_potential": {"cubic_cell_side_angstrom": 10.683, "positions_angstrom": {"Al": [[3.895, 2.44, 5.798], [3.766, 1.167, 3.012], [5.42, 5.942, 1.796], [8.694, 5.625, 2.412]], "Hf": [[7.488, 1.498, 6.212], [10.508, 3.82, 7.827], [3.064, 8.09, 5.876], [10.487, 3.361, 0.69], [2.387, 5.286, 10.102], [7.759, 2.175, 9.728], [8.402, 9.438, 4.747], [5.861, 7.203, 4.9], [1.325, 0.092, 4.512], [7.182, 8.697, 1.641], [7.711, 5.775, 10.275], [4.638, 3.21, 0.714], [0.016, 0.086, 7.779], [4.655, 8.08, 10.203], [2.28, 5.066, 5.929], [3.257, 8.692, 2.479], [2.638, 2.36, 8.673], [9.494, 10.676, 0.78], [2.222, 4.354, 2.786], [3.551, 10.141, 7.895], [2.06, 0.248, 0.408], [6.948, 1.296, 2.181], [0.43, 7.497, 4.11], [8.29, 6.461, 6.629], [6.567, 3.939, 4.273], [0.701, 7.245, 8.123], [9.842, 3.198, 4.534], [0.085, 7.535, 0.772]], "La": [[7.509, 9.4, 8.625], [5.335, 4.905, 7.947]], "O": [[1.499, 10.271, 6.424], [7.887, 2.287, 4.127], [7.15, 3.994, 9.125], [7.255, 6.52, 8.364], [0.487, 4.151, 5.77], [10.655, 1.446, 4.556], [4.077, 6.409, 9.423], [1.858, 5.885, 4.024], [7.314, 10.434, 0.453], [1.235, 7.034, 6.097], [4.303, 8.008, 4.078], [10.159, 8.806, 8.114], [3.464, 1.58, 10.412], [5.799, 3.035, 2.662], [0.288, 3.552, 2.839], [1.664, 7.674, 2.12], [8.688, 1.928, 1.061], [1.256, 3.508, 9.761], [2.544, 8.332, 7.904], [1.132, 5.011, 1.022], [7.033, 1.154, 8.144], [6.726, 5.456, 5.855], [9.09, 0.05, 6.501], [9.525, 3.198, 9.492], [0.805, 2.065, 7.606], [2.069, 8.82, 4.281], [5.206, 0.304, 2.524], [1.486, 7.105, 9.997], [8.161, 10.393, 2.792], [4.95, 7.681, 1.574], [1.857, 0.246, 9.016], [10.053, 6.688, 2.579], [6.192, 2.067, 0.324], [9.378, 7.473, 5.213], [3.229, 3.797, 4.58], [3.839, 1.343, 7.331], [5.122, 9.559, 8.956], [6.888, 10.665, 5.214], [0.529, 9.55, 0.402], [9.317, 0.385, 9.453], [4.083, 6.355, 6.137], [7.099, 8.201, 3.658], [9.539, 6.62, 10.138], [1.635, 5.273, 8.057], [3.859, 3.859, 9.587], [4.4, 9.422, 6.304], [3.203, 2.588, 2.115], [8.862, 4.576, 1.015], [5.726, 2.785, 5.767], [7.368, 6.541, 1.668], [9.065, 8.654, 1.1], [3.677, 5.117, 1.474], [8.946, 3.076, 6.531], [7.189, 8.173, 6.278], [8.458, 4.767, 3.915], [3.333, 9.297, 0.461], [6.683, 7.9, 10.379], [0.464, 1.396, 0.902], [5.918, 4.925, 0.451], [5.672, 5.654, 3.527], [10.397, 9.479, 4.001], [3.329, 3.654, 7.046], [3.216, 1.19, 4.677], [9.873, 5.802, 7.605], [2.459, 10.661, 2.534]]}}, "structure_relaxed_by_dft": {"cubic_cell_side_angstrom": 10.662, "positions_angstrom": {"Al": [[3.883, 2.441, 5.79], [3.782, 1.167, 3.005], [5.406, 5.935, 1.795], [8.671, 5.616, 2.407]], "Hf": [[7.471, 1.493, 6.204], [10.469, 3.818, 7.809], [3.056, 8.08, 5.863], [10.459, 3.352, 0.687], [2.388, 5.28, 10.084], [7.739, 2.144, 9.722], [8.397, 9.428, 4.736], [5.853, 7.199, 4.896], [1.335, 0.098, 4.495], [7.162, 8.68, 1.638], [7.686, 5.753, 10.253], [4.628, 3.195, 0.713], [0.02, 0.098, 7.762], [4.65, 8.066, 10.181], [2.273, 5.064, 5.92], [3.264, 8.688, 2.478], [2.621, 2.355, 8.658], [9.485, 10.648, 0.797], [2.216, 4.347, 2.777], [3.549, 10.123, 7.884], [2.059, 0.245, 0.415], [6.942, 1.296, 2.204], [0.438, 7.486, 4.092], [8.281, 6.454, 6.611], [6.54, 3.934, 4.273], [0.706, 7.233, 8.106], [9.823, 3.203, 4.521], [0.09, 7.514, 0.773]], "La": [[7.53, 9.361, 8.614], [5.317, 4.892, 7.922]], "O": [[1.502, 10.249, 6.412], [7.866, 2.292, 4.117], [7.117, 3.966, 9.112], [7.234, 6.498, 8.341], [0.473, 4.155, 5.757], [10.627, 1.445, 4.55], [4.077, 6.393, 9.399], [1.86, 5.878, 4.013], [7.312, 10.417, 0.448], [1.234, 7.029, 6.081], [4.289, 7.979, 4.068], [10.126, 8.787, 8.085], [3.478, 1.56, 10.381], [5.743, 2.993, 2.689], [0.283, 3.548, 2.83], [1.662, 7.671, 2.119], [8.67, 1.921, 1.07], [1.243, 3.508, 9.736], [2.536, 8.324, 7.898], [1.123, 5.011, 1.021], [7.018, 1.131, 8.132], [6.718, 5.45, 5.838], [9.064, 0.052, 6.48], [9.493, 3.187, 9.474], [0.788, 2.063, 7.578], [2.076, 8.815, 4.265], [5.197, 0.265, 2.497], [1.489, 7.095, 9.977], [8.164, 10.37, 2.779], [4.947, 7.673, 1.572], [1.845, 0.265, 8.997], [10.034, 6.667, 2.571], [6.192, 2.062, 0.355], [9.367, 7.452, 5.19], [3.224, 3.789, 4.573], [3.815, 1.342, 7.302], [5.126, 9.529, 8.93], [6.87, 0.002, 5.158], [0.537, 9.53, 0.396], [9.312, 0.389, 9.433], [4.074, 6.337, 6.134], [7.091, 8.182, 3.651], [9.522, 6.591, 10.116], [1.635, 5.273, 8.039], [3.845, 3.843, 9.569], [4.4, 9.411, 6.287], [3.181, 2.575, 2.103], [8.828, 4.556, 1.017], [5.71, 2.793, 5.784], [7.344, 6.529, 1.667], [9.05, 8.631, 1.09], [3.666, 5.11, 1.467], [8.914, 3.074, 6.519], [7.2, 8.177, 6.273], [8.432, 4.761, 3.907], [3.324, 9.279, 0.453], [6.675, 7.87, 10.359], [0.465, 1.396, 0.915], [5.909, 4.899, 0.465], [5.652, 5.643, 3.523], [10.387, 9.466, 3.98], [3.3, 3.645, 7.035], [3.222, 1.188, 4.666], [9.857, 5.795, 7.591], [2.456, 10.652, 2.53]]}}, "run_times": ["melt and quench on the learned potential PET-MAD-S 1.6 (with VASP's single points, to correct its pressure), 6 runs (99 to 101 atoms): 4,945 to 6,942 s each on 4 vCPUs (AMD EPYC).", "r²SCAN+rVV10 relaxation in VASP, 6 runs (99 to 101 atoms): 464 to 2,677 s each on 16 vCPUs (AMD EPYC, Intel Xeon).", "r²SCAN response to a field in VASP, 4 runs (99 to 101 atoms): 1,225 to 2,979 s each on 16 vCPUs (AMD EPYC, Intel Xeon).", "r²SCAN+rVV10 force constants in VASP, 4 runs (99 to 101 atoms): 698 to 1,375 s each on 16 vCPUs (AMD EPYC, Intel Xeon).", "r²SCAN+rVV10 elastic constants in VASP, 6 runs (99 to 101 atoms): 1,006 to 2,261 s each on 16 vCPUs (AMD EPYC, Intel Xeon).", "HSE06 levels in VASP, 4 runs (99 to 101 atoms): 213 to 366 s each on 16 vCPUs (AMD EPYC, Intel Xeon).", "r²SCAN optical spectrum in VASP, 4 runs (99 to 101 atoms): 572 to 962 s each on 16 vCPUs (AMD EPYC, Intel Xeon).", "r²SCAN response to a field in VASP (again, by damped steps, as the Born charges had missed their sum rule) (101 atoms): 3,316 s on 16 vCPUs (AMD EPYC)."]}